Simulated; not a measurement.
{"formula": "BaZrN2", "space_group": "P4/nmm", "property": "point defect", "of": {"defect": "Zr on Ba's site"}, "method": {"name": "HSE06 supercell at one k-point, with the atoms held where r²SCAN left them after a search in PBEsol, and corrected for its size", "program": "VASP 6.6.1, with our DFT code for the band gap and the permittivities, and pydefect 0.10.1 for the correction", "known_error": "This sort of defect wasn't checked systematically, but donors' levels deeper than 0.1 eV were 0.3 eV from measured ones on average, and anion vacancies' 0.5 eV."}, "notes": ["Charges from +2 to 0 were calculated, in a supercell of 64 atoms whose images lie 11.8 Å apart. There, at one mean-value k-point, away from Γ, VASP relaxed eight defect structures with PBEsol, and then, with r²SCAN, the best at each charge that the defect held. A relaxation stops, often at its first step in the second functional, once it is predicted to gain under 4 meV more in the first or 8 meV in the second, and that gain is counted. One that runs out of steps may have up to 50 meV left. The size correction (after Kumagai and Oba) uses a static permittivity of 22 to 34 by axis.", "A shallow level's depth isn't the hybrid's own, since the model takes its mass and permittivity from the study in r²SCAN.", "The remaining notes are on the crystal's structure and ground state.", "The gap in r²SCAN is typically 20 to 30% too narrow, by our tests."], "caution": "Some of these results are doubtful; see the notes after them.", "values": {"host_band_gap_eV": 2.07, "stable_charges": [2, 1, 0], "further_charges_may_be_stable": true, "transition_levels": [{"charges": "+2/+1", "above_valence_band_eV": 2.05, "below_conduction_band_eV": 0.02, "kind": "shallow donor"}, {"charges": "+1/0", "above_valence_band_eV": 2.07, "below_conduction_band_eV": 0.0, "kind": "shallow donor"}]}, "structure": {"origin_choice": 2, "cell": {"a": 4.17, "c": 8.404}, "sites": [["Ba", "2c", 0.25, 0.25, 0.3481], ["Zr", "2c", 0.25, 0.25, 0.9124], ["N", "2a", 0.75, 0.25, 0], ["N", "2c", 0.25, 0.25, 0.6755]], "relaxed_in": "r²SCAN", "starting_structure": "a calculated one from the Materials Project"}, "ground_state": {"method": "r²SCAN", "program": "our DFT code", "energy_above_hull_meV_per_atom": 0, "magnetic_order": "none"}, "notes_on_the_results": {"notes": ["VASP then ran HSE06 on two of the defect's structures and on the perfect cell, with the atoms held. Those are the states that were stable in r²SCAN or might become so, and the hybrid hasn't tested any other charge. The valence-band top is the perfect cell's highest level, moved by r²SCAN's step from its k-point to the true top, and the gap of 2.1 eV is HSE06's by our DFT code.", "As the Fermi level rises through the gap, the defect's charge goes from +2 to +1, then 0. (+2/+1) is shallow: no deeper state of its electron was found, and a hydrogen-like model with a calculated band mass of 0.33 free-electron masses binds it by roughly 0.021 eV. (+1/0) is shallow: no deeper state of its electron was found, and a hydrogen-like model with a calculated band mass of 0.33 free-electron masses binds it by under 0.01 eV. No negative state was found to be stable in the gap.", "Counting from the valence-band top, the study from r²SCAN's energies, in the same gap, has (+2/+1) shallow, about 0.021 eV from the conduction-band bottom by a hydrogen-like model; (+1/0) shallow, under 0.01 eV from the conduction-band bottom by a hydrogen-like model.", "At a charge of +2, it has 4 N at 2.09 to 2.27 Å, where Ba had 5 N at 2.75 to 2.96 Å (of which 1 N is now 3.58 Å away), and lies 0.5 Å off the site, and 2 N atoms have moved 0.8 Å towards the defect's site.", "In HSE06 some of the charge is in a band at a charge of +1, so that state is left out.", "Where Zr has a partly filled d or f shell, its levels are less sure, since its structures and spins are r²SCAN's, and a hybrid too can misplace such a shell. No run was made at a negative charge, since the search stops where PBEsol shows no level of the defect's own for more electrons, so such a state isn't ruled out.", "These further numbers aren't settled. A state at a charge of +1 isn't counted, since some of the charge is in a band. If it is counted, then by HSE06's own states, at +2 and +1, (+2/+1) lies 0.14 eV inside the conduction band. The energy of so spread an electron depends on the cell. At its one k-point, the perfect crystal's lowest empty level lies 0.47 eV above the conduction-band bottom, and the electron gains up to 0.11 eV by exchange with itself.", "Places off the site weren't searched at a charge of +2, and so small an ion may lie lower at one. Only the nearest neighbours are listed, so longer bonds may be left out.", "The remaining notes are on the crystal's structure and ground state.", "Learned potentials relaxed some other structures of this formula and put them higher, and DFT didn't calculate them, so one may still be lower."]}, "run_times": {"this_property": ["Our DFT code, r²SCAN single point (8 atoms, 64 k-points): 3 s on 4 vCPUs (Intel Xeon 6975P-C).", "Our DFT code, HSE06 single point with band energies (8 atoms, 128 k-points, bands at 1 k-point): 24 s on 16 vCPUs (AMD EPYC).", "Our DFT code, r²SCAN single point with band energies (8 atoms, 128 k-points, bands at 4 k-points): 4 s on 4 vCPUs (Intel Xeon 6975P-C).", "Our DFT code, r²SCAN DFPT Γ-point phonons, permittivity and Born charges with their ground state (8 atoms, 144 k-points, further k-points of its own for the field's response): 68 s on 4 vCPUs (Intel Xeon 6975P-C).", "pydefect, finite-size charge corrections, 6 runs: 2 s each on 4 vCPUs, summing to 12 s.", "Its runs, timed or not, include those on the perfect crystal, and the semilocal search for the defect's structures."]}}